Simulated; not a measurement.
{"material": "Cd(0001) on N-ended TaN(10−12) (tungsten carbide structure)", "family": "metal films on conducting carbides and nitrides", "design": {"metal": "Cd(0001)", "substrate": "theta-TaN(10-12):N"}, "interface": "Cd(0001) on N-ended TaN(10−12) (tungsten carbide structure)", "metal_structure": "hcp", "model": "A clean film on a clean face, at 0 K. It is strained to a common cell with at least six of its atoms to a layer, and never to a smaller one or a multiple of that, even where the two lattices match, so it usually meets the face at many different sites. The work of adhesion is the work to part them, or twice the metal's surface energy if that is less. The contact angle follows from it by the Young–Dupré equation.", "method": "r²SCAN+rVV10 with PAW at 450 eV, in the DFT code. The learned potential PET-MAD searched for the face's reconstruction and the film's placing, and DFT relaxed the lowest that it found, with the ceramic's lower half held and the film's outer layers rigid. There is no dipole correction. Each material's crystal and surface energy, and an insulator's band edges, were calculated once beforehand, and aren't among this design's timed runs.", "check_against_measurements": {"summary": "The work of adhesion was compared with published wetting, mostly read at second hand (Samsonov 1980, Xiao 1996, Nicholas 1998, Frage 2002, and others). Nearly all is of liquid drops, whose works were divided by 0.78, the median ratio of the liquids' measured tensions to the calculated surface energies. Only six pairs on these crystals were scored, too few for a verdict. Changes between Ag, Cu, Co and Ni on TiN were 0.89 J/m² off, against 1.68 for predicting none. The one change of substrate was 2.7 J/m² off, against a single doubtful angle for Co on ZrN, so the least change is supported only for a change of metal. On TiN and TiC, Ag, Cu, Co and Sn came out 0.5 to 1.2 J/m² too high. Pairs that reacted in the laboratory or were disputed were left out, though some are allowed here, such as Co on TiC. The angle was not scored, and the height is unchecked. Those six are all on the rock salt structure. Two that were found later, Cu on Mo₂C and Ag on Ti₂SnC, were missed by 0.1 and 0.2 J/m². The second was calculated to wet fully, so its value is just twice silver's surface energy. The other structures are unchecked, as are films of Sb, Bi and compounds.", "properties": {"work of adhesion": {"bar": "missed, with an error in a change of 1.30 J/m² where at most 0.45 was allowed, on 4 independent changes where 8 were needed", "least_change_taken_as_resolved": "1.5 J/m²"}}}, "known_limit": "The work to part is the strained film's, while the metal's surface energy is the unstrained one. The contact angle, the cap on the work of adhesion and any interface energy therefore mix the two, and may be biased where the strain changes the film's area by over 5%, as it does in this cell. The size of that bias wasn't calculated.", "warnings": ["This face's ending names its highest atoms, or an ionic crystal's highest cation, which needn't make up its whole outer plane."], "caution": "Some of these results are doubtful; see the notes after them.", "work_of_adhesion_J_per_m2": 0.92, "work_to_part_J_per_m2": 0.98, "work_to_part_before_sides_relax_J_per_m2": 1.57, "work_to_part_by_PET_MAD_J_per_m2": 0.74, "given_back_as_sides_relax_J_per_m2": {"film": 0.34, "ceramic": 0.25}, "contact_angle_degrees": 0, "metal_surface_energy_J_per_m2": 0.46, "ceramic_surface_energy_mean_of_both_faces_J_per_m2": 3.75, "first_layer_above_highest_ceramic_atom_angstrom": 1.99, "first_layer_to_nearest_ceramic_atom": {"Cd–N": {"least_angstrom": 2.31, "mean_angstrom": 2.76, "film_atoms": 12, "film_atoms_near_the_least": 7, "near_means_within_angstrom": 0.35}, "Cd–Ta": {"least_angstrom": 3.1, "mean_angstrom": 3.32, "film_atoms": 12, "film_atoms_near_the_least": 10, "near_means_within_angstrom": 0.35}}, "in_the_top_angstrom_of_a_cell_of_the_bare_face": "1 N and 1 Ta", "area_angstrom2": 85.5, "film_principal_strains": [-0.0173, -0.0504], "angle_as_laid_between_film_shortest_in_plane_bond_and_face_shortest_repeat_degrees": 30.9, "k_mesh": [4, 2, 1], "crystals": ["TaN is indexed in P-6m2, with a = 2.930 Å, c = 2.880 Å, as DFT relaxed it. It started from the Crystallography Open Database's entry 1538016, which PET-MAD relaxed first."], "structure_relaxed_by_PET_MAD": {"cell_angstrom": [[5.214, 2.618, 0.0], [-6.573, 13.091, 0.0], [0.0, 0.0, 30.133]], "elements": ["N", "N", "N", "N", "N", "Ta", "Ta", "Ta", "Ta", "Ta", "N", "N", "N", "N", "N", "Ta", "Ta", "Ta", "Ta", "Ta", "N", "N", "N", "N", "N", "Ta", "Ta", "Ta", "Ta", "Ta", "N", "N", "N", "N", "N", "Ta", "Ta", "Ta", "Ta", "Ta", "N", "N", "N", "N", "N", "Ta", "Ta", "Ta", "Ta", "Ta", "N", "N", "N", "N", "N", "Ta", "Ta", "Ta", "Ta", "Ta", "N", "N", "N", "N", "N", "Ta", "Ta", "Ta", "Ta", "Ta", "Cd", "Cd", "Cd", "Cd", "Cd", "Cd", "Cd", "Cd", "Cd", "Cd", "Cd", "Cd", "Cd", "Cd", "Cd", "Cd", "Cd", "Cd", "Cd", "Cd", "Cd", "Cd", "Cd", "Cd", "Cd", "Cd", "Cd", "Cd", "Cd", "Cd", "Cd", "Cd", "Cd", "Cd", "Cd", "Cd", "Cd", "Cd", "Cd", "Cd", "Cd", "Cd", "Cd", "Cd", "Cd", "Cd", "Cd", "Cd"], "positions_angstrom": [[0.389, 11.652, 13.603], [1.721, 9.062, 13.541], [3.044, 6.451, 13.584], [4.353, 3.84, 13.529], [-0.924, 14.302, 13.605], [-1.427, 12.406, 12.954], [-0.106, 9.766, 12.966], [1.214, 7.161, 12.939], [2.521, 4.552, 12.936], [3.837, 1.952, 12.961], [-1.977, 8.843, 12.347], [-0.657, 6.222, 12.328], [0.653, 3.612, 12.325], [1.967, 0.994, 12.34], [-3.283, 11.468, 12.347], [-3.904, 9.529, 11.738], [-2.571, 6.9, 11.737], [-1.273, 4.283, 11.707], [0.056, 1.675, 11.738], [-5.212, 12.126, 11.724], [-0.675, 11.138, 11.24], [0.635, 8.515, 11.223], [1.952, 5.897, 11.222], [3.265, 3.279, 11.22], [-1.987, 13.752, 11.236], [-2.602, 11.808, 10.392], [-1.286, 9.195, 10.389], [0.031, 6.571, 10.385], [1.345, 3.957, 10.382], [2.664, 1.332, 10.389], [-3.245, 8.209, 9.99], [-1.933, 5.59, 9.979], [-0.616, 2.967, 9.979], [0.701, 0.35, 9.986], [-4.561, 10.822, 9.987], [0.044, 11.497, 9.161], [1.359, 8.878, 9.161], [2.674, 6.26, 9.161], [3.988, 3.642, 9.161], [-1.27, 14.115, 9.161], [-1.896, 10.522, 8.696], [-0.582, 7.904, 8.696], [0.733, 5.286, 8.696], [2.048, 2.667, 8.696], [-3.211, 13.14, 8.696], [-3.846, 11.183, 7.897], [-2.531, 8.564, 7.897], [-1.216, 5.946, 7.897], [0.098, 3.328, 7.897], [1.413, 0.71, 7.897], [0.74, 10.206, 7.48], [2.054, 7.588, 7.48], [3.369, 4.969, 7.48], [-1.89, 15.442, 7.48], [-0.575, 12.824, 7.48], [-1.22, 10.862, 6.587], [0.094, 8.243, 6.587], [1.409, 5.625, 6.587], [2.724, 3.007, 6.587], [-2.535, 13.48, 6.587], [-3.189, 9.873, 6.297], [-1.874, 7.255, 6.297], [-0.56, 4.637, 6.297], [0.755, 2.019, 6.297], [-4.504, 12.492, 6.297], [-5.152, 10.525, 5.5], [-3.837, 7.907, 5.5], [-2.522, 5.289, 5.5], [-1.208, 2.67, 5.5], [-6.466, 13.143, 5.5], [-0.653, 1.602, 15.714], [1.838, 2.892, 15.424], [-0.299, 4.721, 14.564], [-2.901, 6.22, 15.706], [2.107, 5.832, 15.848], [-0.377, 7.492, 15.542], [-2.67, 9.018, 14.696], [-5.185, 10.44, 15.659], [-0.101, 10.183, 16.526], [-2.511, 11.621, 15.918], [-4.55, 13.122, 14.6], [-2.475, 14.489, 16.357], [0.97, 1.479, 18.115], [3.483, 2.816, 19.06], [1.036, 4.325, 19.063], [-1.244, 5.842, 18.103], [-1.499, 2.991, 18.558], [1.314, 7.18, 18.393], [-1.106, 8.601, 19.08], [-3.516, 10.061, 18.204], [-3.644, 7.312, 19.146], [-0.933, 11.492, 19.094], [-3.354, 12.98, 19.0], [-5.89, 11.717, 18.82], [-0.798, 1.528, 21.848], [1.809, 2.837, 21.848], [-0.59, 4.365, 21.848], [-2.989, 5.892, 21.848], [2.017, 5.674, 21.848], [-0.382, 7.201, 21.848], [-2.781, 8.728, 21.848], [-5.18, 10.256, 21.848], [-0.174, 10.038, 21.848], [-2.573, 11.565, 21.848], [-4.972, 13.092, 21.848], [-2.365, 14.401, 21.848], [0.871, 1.455, 24.633], [3.478, 2.765, 24.633], [1.079, 4.292, 24.633], [-1.32, 5.819, 24.633], [-1.528, 2.983, 24.633], [1.287, 7.128, 24.633], [-1.112, 8.656, 24.633], [-3.511, 10.183, 24.633], [-3.72, 7.347, 24.633], [-0.904, 11.492, 24.633], [-3.303, 13.02, 24.633], [-5.911, 11.71, 24.633]]}, "structure_relaxed_by_DFT": {"cell_angstrom": [[5.214, 2.618, 0.0], [-6.573, 13.091, 0.0], [0.0, 0.0, 30.133]], "elements": ["N", "N", "N", "N", "N", "Ta", "Ta", "Ta", "Ta", "Ta", "N", "N", "N", "N", "N", "Ta", "Ta", "Ta", "Ta", "Ta", "N", "N", "N", "N", "N", "Ta", "Ta", "Ta", "Ta", "Ta", "N", "N", "N", "N", "N", "Ta", "Ta", "Ta", "Ta", "Ta", "N", "N", "N", "N", "N", "Ta", "Ta", "Ta", "Ta", "Ta", "N", "N", "N", "N", "N", "Ta", "Ta", "Ta", "Ta", "Ta", "N", "N", "N", "N", "N", "Ta", "Ta", "Ta", "Ta", "Ta", "Cd", "Cd", "Cd", "Cd", "Cd", "Cd", "Cd", "Cd", "Cd", "Cd", "Cd", "Cd", "Cd", "Cd", "Cd", "Cd", "Cd", "Cd", "Cd", "Cd", "Cd", "Cd", "Cd", "Cd", "Cd", "Cd", "Cd", "Cd", "Cd", "Cd", "Cd", "Cd", "Cd", "Cd", "Cd", "Cd", "Cd", "Cd", "Cd", "Cd", "Cd", "Cd", "Cd", "Cd", "Cd", "Cd", "Cd", "Cd"], "positions_angstrom": [[0.287, 11.626, 13.617], [1.643, 8.998, 13.569], [3.007, 6.425, 13.566], [4.224, 3.767, 13.577], [-0.997, 14.284, 13.588], [-1.398, 12.426, 12.933], [-0.056, 9.799, 12.915], [1.237, 7.162, 12.926], [2.556, 4.576, 12.9], [3.869, 1.953, 12.896], [-1.958, 8.854, 12.386], [-0.637, 6.24, 12.336], [0.678, 3.605, 12.351], [1.976, 1.008, 12.367], [-3.258, 11.477, 12.352], [-3.885, 9.537, 11.72], [-2.557, 6.907, 11.715], [-1.261, 4.292, 11.696], [0.071, 1.677, 11.711], [-5.196, 12.135, 11.713], [-0.658, 11.147, 11.204], [0.655, 8.526, 11.198], [1.966, 5.903, 11.192], [3.281, 3.289, 11.188], [-1.977, 13.76, 11.193], [-2.592, 11.81, 10.384], [-1.279, 9.198, 10.389], [0.035, 6.578, 10.377], [1.351, 3.958, 10.377], [2.666, 1.336, 10.379], [-3.229, 8.218, 10.003], [-1.917, 5.6, 9.994], [-0.599, 2.974, 9.994], [0.714, 0.359, 9.998], [-4.543, 10.831, 10.001], [0.044, 11.497, 9.161], [1.359, 8.878, 9.161], [2.674, 6.26, 9.161], [3.988, 3.642, 9.161], [-1.27, 14.115, 9.161], [-1.896, 10.522, 8.696], [-0.582, 7.904, 8.696], [0.733, 5.286, 8.696], [2.048, 2.667, 8.696], [-3.211, 13.14, 8.696], [-3.846, 11.183, 7.897], [-2.531, 8.564, 7.897], [-1.216, 5.946, 7.897], [0.098, 3.328, 7.897], [1.413, 0.71, 7.897], [0.74, 10.206, 7.48], [2.054, 7.588, 7.48], [3.369, 4.969, 7.48], [-1.89, 15.442, 7.48], [-0.575, 12.824, 7.48], [-1.22, 10.862, 6.587], [0.094, 8.243, 6.587], [1.409, 5.625, 6.587], [2.724, 3.007, 6.587], [-2.535, 13.48, 6.587], [-3.189, 9.873, 6.297], [-1.874, 7.255, 6.297], [-0.56, 4.637, 6.297], [0.755, 2.019, 6.297], [-4.504, 12.492, 6.297], [-5.152, 10.525, 5.5], [-3.837, 7.907, 5.5], [-2.522, 5.289, 5.5], [-1.208, 2.67, 5.5], [-6.466, 13.143, 5.5], [-0.477, 1.648, 15.807], [2.057, 2.867, 15.743], [-0.148, 4.522, 14.611], [-2.795, 6.099, 15.731], [2.287, 5.767, 15.889], [-0.237, 7.24, 15.652], [-2.44, 8.925, 14.793], [-4.906, 10.196, 15.841], [-0.039, 10.016, 16.463], [-2.436, 11.601, 15.96], [-4.557, 13.166, 14.733], [-2.027, 14.44, 16.049], [0.959, 1.609, 18.537], [3.553, 2.922, 18.518], [1.14, 4.457, 19.079], [-1.228, 5.914, 18.319], [-1.474, 3.128, 19.055], [1.367, 7.26, 18.301], [-1.03, 8.697, 19.123], [-3.43, 10.261, 18.61], [-3.606, 7.404, 19.123], [-0.836, 11.609, 18.888], [-3.251, 13.159, 19.004], [-5.837, 11.862, 19.039], [-0.734, 1.587, 21.793], [1.874, 2.896, 21.793], [-0.526, 4.424, 21.793], [-2.925, 5.951, 21.793], [2.082, 5.733, 21.793], [-0.318, 7.26, 21.793], [-2.717, 8.787, 21.793], [-5.116, 10.315, 21.793], [-0.11, 10.096, 21.793], [-2.509, 11.624, 21.793], [-4.908, 13.151, 21.793], [-2.301, 14.46, 21.793], [0.935, 1.514, 24.578], [3.542, 2.824, 24.578], [1.143, 4.351, 24.578], [-1.256, 5.878, 24.578], [-1.464, 3.042, 24.578], [1.351, 7.187, 24.578], [-1.048, 8.715, 24.578], [-3.447, 10.242, 24.578], [-3.655, 7.406, 24.578], [-0.84, 11.551, 24.578], [-3.239, 13.078, 24.578], [-5.846, 11.769, 24.578]]}, "work_of_adhesion_is_capped": "The calculated work to part is larger than the metal's own work of cohesion, so the work of adhesion is the latter. The work to part is the interface's, and a margin of under about 0.1 J/m² doesn't settle which would break first.", "notes_on_the_results": {"warnings": ["The first layer has been pulled out of shape. For 1 of its 12 Cd, the nearest atom of the film's other layers is 4.24 Å away, against 3.23 Å as it was laid. Parting the film just behind that layer wasn't calculated.", "In every placing that PET-MAD tried, some atom left its layer, so this interface is not abrupt."]}, "run_times": ["search of a film's placings with PET-MAD (118 atoms): 172 s on 16 vCPUs (AMD EPYC).", "r²SCAN+rVV10 relaxation of a slab, 5 runs (48 to 118 atoms): 49 to 2,155 s each on 16 vCPUs (AMD EPYC, Intel Xeon)."]}